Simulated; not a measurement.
{"material": "amorphous SiO₂/largely crystalline HfO₂ with an oxide layer of 50% Ce and 50% Gd, at 10.9×10¹⁴ cations/cm²", "family": "thinner and thicker dipole layers between amorphous silica and largely crystalline hafnia", "design": {"dopant": "Ce", "codopant": "Gd", "share": 50, "cations": 12}, "added_cations_1e14_per_cm2": {"Ce": 5.44, "Gd": 5.44}, "method": "Learned potentials made this structure. NEP89 quenched the two films, and PET-MAD relaxed them, and then, with every mass set to 25 u, melted the middle of the stack at 5000 K, held it at 3200 K for 4.5 ps, cooled it to 1400 K in 9 ps and then to 100 K, and relaxed it. r²SCAN in VASP at 420 eV (PAW, Γ point, dipole correction) then relaxed it for up to 12 steps, towards 0.12 eV/Å. Atoms tagged 0 stayed where the potentials put them, and those tagged 2 moved as one body. A threshold shift is the vacuum step of a blank, which is the same stack with a layer of HfO₂, less this stack's. The learned potential is poor for open 4f shells, so it melted Y in place of Gd, and only the DFT relaxation tells the two apart. There Gd is trivalent, with its 4f electrons held in the core, so their levels are left out of the gap. Our DFT code has no PAW file of Eu, Gd or Yb with 4f in the core, so VASP calculated these cells. The undoped ones are our DFT code's. The blank's layer has as many cations as this one. What HSE06 adds to the blank is taken from a blank with eight. No cell was tested for whether bonds still join the silica to the hafnia.", "check_against_measurements": "At this dose the method failed its check. With La, Al and Y, mean shifts from the blank were 0.37 V off, where predicting no shift gives 0.29, though the three came out in the measured order. From the stack with no layer, which wasn't the check's zero, they were 0.20 V off. The measured values were interpolated or scaled from other doses, and the other elements and quantities are unchecked at this one. No measured shift was compared for Ce. Measured with Gd alone, in other stacks: about −0.35 V from a cap of unknown dose, though +0.11 V without the gate's silicon overlayer (Caraveo-Frescas et al., Applied Physics Letters, 2012).", "limits": "There is no silicon channel, gate metal or fixed charge, and the layer was put at the interface by hand. The potentials have no explicit long-range electrostatics. PET-MAD's energies favour large dipoles more than r²SCAN's do, so it probably exaggerates differences between layers. The slab's free faces can set its gap. The melt's height is fixed by an assumed volume for each oxide, which the added thickness mostly repeats.", "note": "This is one small glass. Its step scatters from glass to glass by 0.6 to 1.2 V, depending on the layer, so only the mean of many is a prediction. A state's shares are of its weight inside VASP's PAW spheres, and another division would give other shares.", "zero_of_the_shifts": "The blank only adds HfO₂ to HfO₂, which should shift nothing, yet its vacuum step lies 0.41 ± 0.05 V from that of the stack with no layer, for an unknown cause. So the zero of these shifts is unsure by about that much, and those from the blank were mostly more negative than the measured ones.", "threshold_shift_of_all_cells_V": {"mean": -0.702, "standard_error": 0.07, "cells": 125, "mean_from_the_stack_with_no_layer": -0.285}, "r2SCAN": {"vacuum_step_hafnia_less_silica_eV": -1.628, "slab_gap_eV": 1.293, "highest_filled_state_shares": {"O": 0.79, "Si": 0.0, "Hf": 0.04, "Gd": 0.02, "Ce": 0.14}, "lowest_empty_state_shares": {"O": 0.01, "Si": 0.0, "Hf": 0.0, "Gd": 0.0, "Ce": 0.99}, "threshold_shift_V": 0.58, "largest_force_left_eV_per_angstrom": 0.113, "dopants": {"Ce": {"effective_coordination_number": 5.19, "oxygen_bond_angstrom": 2.233, "share_of_its_oxygens_on_Si": 0.41, "share_of_its_oxygens_on_Hf": 0.41}, "Gd": {"effective_coordination_number": 5.25, "oxygen_bond_angstrom": 2.289, "share_of_its_oxygens_on_Si": 0.52, "share_of_its_oxygens_on_Hf": 0.37}}, "Si_O_Si_bridges": 38, "oxygens_on_one_Si": 20, "O_O_bonds": 0}, "structure_from_the_learned_potentials": {"cell_angstrom": [10.5, 10.5, 31.0], "elements": "O O Si O O Si O O O O Si Si O Si O O Si Si Si O Si O O O Si Si O O O O Si Si O O O O Si O O O O O Si O Si Si O Si O O O O Si O O O O O O O O Si O Si Si Si O O Si O O O O O Hf O O O O O O Hf Hf Hf Hf O Hf Hf O O O O O O O Hf O Hf O O O O O O Hf O Hf Hf O O Hf O Hf O O O O O Hf Hf Hf O O Hf O O O Hf O O O Hf Hf O O Hf O O O O Hf Hf O O Gd O O O O O O Ce Ce O O O Ce Ce Gd Gd O O Gd Gd O O O Ce O O Ce Gd O O O O O", "tags": "100111001101111001110010100101000110100000010100001100010110011111110101211221212111122111112222212112211222112221221111111122221112212212112222111111111111111111111111111111111", "positions_angstrom": [[6.505, 5.576, 11.438], [4.109, 6.675, 7.453], [1.584, 4.051, 7.977], [2.112, 8.373, 10.538], [6.173, 7.53, 16.216], [2.978, 3.485, 10.603], [2.352, 7.379, 5.7], [8.678, 5.124, 7.594], [9.315, 1.085, 11.039], [7.083, 2.414, 11.695], [1.629, 8.667, 6.421], [9.167, 9.183, 16.449], [3.762, 8.467, 12.453], [1.326, 9.248, 9.418], [9.247, 9.071, 12.056], [1.655, 8.47, 8.047], [7.398, 9.168, 8.51], [1.59, 6.728, 14.716], [9.147, 9.997, 10.75], [2.223, 3.366, 11.987], [3.836, 0.393, 6.278], [2.869, 3.189, 7.509], [5.506, 7.0, 13.78], [0.127, 3.354, 7.812], [3.718, 8.406, 10.837], [7.943, 5.652, 6.23], [7.91, 9.407, 5.41], [10.28, 9.435, 9.736], [6.96, 10.434, 7.59], [1.92, 0.252, 9.396], [5.672, 6.67, 7.873], [6.789, 10.482, 5.969], [5.194, 10.15, 5.728], [3.676, 2.035, 10.161], [0.24, 5.152, 17.619], [5.534, 3.272, 6.635], [1.43, 1.877, 15.713], [0.074, 8.82, 5.933], [6.182, 8.06, 8.569], [6.534, 6.389, 6.542], [7.602, 4.289, 5.357], [2.514, 9.981, 6.026], [3.943, 3.288, 6.279], [4.251, 9.855, 10.219], [9.007, 8.393, 6.136], [5.325, 5.623, 10.382], [3.984, 0.674, 7.884], [2.973, 6.073, 6.447], [8.116, 2.613, 7.26], [3.692, 1.853, 5.525], [9.098, 7.584, 16.652], [1.875, 4.119, 9.57], [9.042, 3.619, 8.108], [3.614, 4.779, 5.625], [7.008, 1.477, 5.324], [1.722, 6.988, 16.293], [8.846, 6.849, 5.583], [7.84, 10.046, 16.912], [5.24, 3.161, 13.618], [8.65, 8.45, 7.734], [5.913, 5.393, 8.841], [3.498, 0.615, 9.42], [8.767, 3.323, 9.689], [8.612, 2.572, 11.147], [6.435, 6.471, 15.021], [4.052, 7.654, 13.836], [4.991, 1.286, 15.361], [5.39, 4.636, 19.623], [7.038, 2.917, 6.094], [7.738, 9.698, 9.984], [1.665, 5.462, 7.199], [4.505, 7.079, 10.383], [0.415, 6.036, 25.669], [8.612, 2.62, 18.047], [2.196, 4.561, 21.516], [8.055, 7.777, 23.66], [5.335, 0.782, 23.856], [3.766, 3.277, 21.552], [8.1, 2.526, 25.615], [3.216, 2.08, 17.543], [0.41, 2.536, 25.674], [7.315, 1.276, 21.692], [7.482, 7.667, 21.569], [8.83, 0.701, 18.381], [5.552, 9.826, 20.209], [0.408, 9.539, 25.676], [6.808, 4.277, 25.242], [0.098, 7.769, 21.063], [9.769, 9.429, 22.002], [7.53, 0.312, 19.737], [6.124, 4.914, 15.312], [0.635, 1.569, 14.308], [8.055, 4.275, 23.657], [8.1, 9.522, 25.621], [5.334, 4.282, 23.852], [1.557, 7.787, 25.247], [0.085, 0.784, 23.858], [2.037, 6.102, 18.06], [2.805, 7.793, 23.66], [1.683, 9.041, 20.97], [9.099, 4.774, 19.583], [8.055, 0.774, 23.662], [5.334, 7.785, 23.854], [9.131, 2.29, 22.078], [9.326, 6.464, 18.308], [0.083, 7.787, 23.86], [4.219, 2.532, 24.141], [6.806, 7.777, 25.245], [9.437, 9.438, 14.892], [7.074, 5.676, 21.714], [1.555, 0.787, 25.25], [8.104, 6.021, 25.615], [9.471, 2.531, 24.144], [6.157, 2.567, 22.595], [5.658, 2.53, 25.669], [2.851, 9.538, 25.62], [10.232, 9.823, 17.509], [10.421, 1.003, 19.581], [5.646, 4.269, 21.621], [8.906, 4.298, 21.516], [3.307, 7.706, 21.311], [7.338, 3.235, 20.58], [5.766, 2.963, 17.588], [7.154, 3.903, 18.643], [2.806, 4.285, 23.656], [2.856, 6.037, 25.61], [2.853, 2.54, 25.618], [9.473, 6.031, 24.143], [0.561, 7.25, 19.113], [0.455, 3.7, 21.189], [4.154, 5.899, 22.014], [9.469, 9.534, 24.147], [6.804, 0.777, 25.247], [2.193, 0.415, 15.927], [5.662, 6.03, 25.666], [4.223, 6.034, 24.138], [9.509, 6.225, 22.062], [0.085, 4.282, 23.858], [5.363, 1.27, 20.448], [4.219, 9.406, 21.798], [1.56, 4.284, 25.245], [4.218, 9.534, 24.145], [5.658, 9.53, 25.673], [2.806, 0.791, 23.663], [1.707, 0.261, 18.11], [9.25, 3.53, 12.326], [5.082, 9.336, 18.267], [6.307, 9.988, 14.058], [3.896, 5.549, 17.311], [3.452, 0.736, 12.844], [4.236, 4.487, 10.689], [5.296, 6.8, 18.315], [9.421, 7.729, 13.662], [0.582, 1.985, 17.101], [6.893, 9.642, 21.797], [7.866, 6.317, 14.219], [4.499, 3.36, 15.799], [5.378, 1.126, 12.956], [2.03, 10.125, 13.943], [0.758, 3.613, 13.391], [5.798, 7.695, 20.38], [7.341, 5.793, 18.007], [7.004, 4.318, 13.009], [0.245, 3.346, 18.861], [2.224, 3.249, 15.288], [1.117, 8.118, 13.954], [3.78, 8.816, 14.928], [4.004, 2.586, 19.311], [3.281, 7.246, 19.33], [1.625, 6.478, 21.581], [5.601, 9.858, 16.008], [0.939, 0.546, 21.506], [8.719, 7.676, 19.996], [3.048, 6.381, 14.063], [2.455, 1.159, 19.963], [0.433, 5.718, 14.181], [2.265, 4.433, 19.429]]}, "structure_after_r2SCAN": {"cell_angstrom": [10.5, 10.5, 31.0], "elements": "O O Si O O Si O O O O Si Si O Si O O Si Si Si O Si O O O Si Si O O O O Si Si O O O O Si O O O O O Si O Si Si O Si O O O O Si O O O O O O O O Si O Si Si Si O O Si O O O O O Hf O O O O O O Hf Hf Hf Hf O Hf Hf O O O O O O O Hf O Hf O O O O O O Hf O Hf Hf O O Hf O Hf O O O O O Hf Hf Hf O O Hf O O O Hf O O O Hf Hf O O Hf O O O O Hf Hf O O Gd O O O O O O Ce Ce O O O Ce Ce Gd Gd O O Gd Gd O O O Ce O O Ce Gd O O O O O", "tags": "100111001101111001110010100101000110100000010100001100010110011111110101211221212111122111112222212112211222112221221111111122221112212212112222111111111111111111111111111111111", "positions_angstrom": [[6.539, 5.59, 11.434], [4.109, 6.675, 7.453], [1.584, 4.051, 7.977], [2.178, 8.34, 10.549], [6.316, 7.676, 16.291], [3.002, 3.484, 10.598], [2.352, 7.379, 5.7], [8.678, 5.124, 7.594], [9.33, 1.09, 11.016], [7.134, 2.444, 11.739], [1.629, 8.667, 6.421], [9.417, 9.389, 16.508], [3.901, 8.495, 12.452], [1.356, 9.21, 9.448], [9.215, 9.151, 12.155], [1.655, 8.47, 8.047], [7.398, 9.168, 8.51], [1.744, 6.801, 14.735], [9.16, 9.991, 10.776], [2.255, 3.36, 11.991], [3.836, 0.393, 6.278], [2.869, 3.189, 7.509], [5.667, 7.126, 13.844], [0.127, 3.354, 7.812], [3.782, 8.411, 10.845], [7.943, 5.652, 6.23], [7.91, 9.407, 5.41], [10.319, 9.366, 9.834], [6.96, 10.434, 7.59], [1.936, 0.222, 9.432], [5.672, 6.67, 7.873], [6.789, 10.482, 5.969], [5.194, 10.15, 5.728], [3.678, 2.038, 10.142], [0.402, 5.359, 17.697], [5.534, 3.272, 6.635], [1.598, 2.02, 15.84], [0.074, 8.82, 5.933], [6.182, 8.06, 8.569], [6.534, 6.389, 6.542], [7.602, 4.289, 5.357], [2.514, 9.981, 6.026], [3.943, 3.288, 6.279], [4.285, 9.856, 10.204], [9.007, 8.393, 6.136], [5.346, 5.619, 10.385], [3.984, 0.674, 7.884], [2.973, 6.073, 6.447], [8.116, 2.613, 7.26], [3.692, 1.853, 5.525], [9.26, 7.786, 16.666], [1.899, 4.127, 9.569], [9.042, 3.619, 8.108], [3.614, 4.779, 5.625], [7.008, 1.477, 5.324], [1.845, 7.15, 16.3], [8.846, 6.849, 5.583], [8.061, 10.262, 16.866], [5.34, 3.297, 13.672], [8.65, 8.45, 7.734], [5.913, 5.393, 8.841], [3.511, 0.607, 9.422], [8.772, 3.341, 9.695], [8.651, 2.586, 11.149], [6.58, 6.613, 15.098], [4.194, 7.758, 13.865], [5.133, 1.43, 15.396], [5.56, 4.92, 19.678], [7.038, 2.917, 6.094], [7.768, 9.685, 9.987], [1.665, 5.462, 7.199], [4.538, 7.069, 10.382], [0.507, 6.337, 25.701], [8.772, 2.854, 18.09], [2.361, 4.879, 21.566], [8.148, 8.078, 23.692], [5.427, 1.083, 23.887], [3.938, 3.599, 21.622], [8.192, 2.826, 25.647], [3.38, 2.318, 17.588], [0.502, 2.837, 25.706], [7.408, 1.573, 21.731], [7.653, 7.955, 21.596], [8.955, 0.931, 18.394], [5.724, 10.1, 20.227], [0.5, 9.84, 25.707], [6.9, 4.577, 25.274], [0.232, 8.056, 21.049], [9.875, 9.668, 22.039], [7.592, 0.62, 19.708], [6.271, 5.059, 15.389], [0.762, 1.693, 14.458], [8.148, 4.575, 23.689], [8.192, 9.823, 25.652], [5.427, 4.582, 23.884], [1.65, 8.088, 25.278], [0.177, 1.085, 23.89], [2.172, 6.336, 18.106], [2.898, 8.094, 23.691], [1.796, 9.363, 20.869], [9.247, 5.008, 19.644], [8.148, 1.074, 23.694], [5.427, 8.086, 23.886], [9.256, 2.58, 22.118], [9.478, 6.66, 18.339], [0.175, 8.087, 23.891], [4.312, 2.833, 24.173], [6.898, 8.078, 25.277], [9.879, 9.629, 14.98], [7.211, 5.976, 21.742], [1.648, 1.087, 25.281], [8.197, 6.322, 25.647], [9.563, 2.832, 24.176], [6.302, 2.862, 22.669], [5.751, 2.831, 25.701], [2.943, 9.839, 25.652], [10.394, 9.99, 17.658], [10.453, 1.199, 19.667], [5.801, 4.561, 21.687], [9.054, 4.594, 21.562], [3.407, 8.013, 21.327], [7.456, 3.509, 20.65], [5.915, 3.178, 17.69], [7.326, 4.112, 18.698], [2.898, 4.586, 23.688], [2.948, 6.338, 25.642], [2.945, 2.841, 25.65], [9.565, 6.332, 24.175], [0.705, 7.468, 19.129], [0.62, 4.007, 21.299], [4.261, 6.215, 22.045], [9.561, 9.834, 24.178], [6.896, 1.078, 25.278], [2.356, 0.553, 16.065], [5.754, 6.331, 25.698], [4.315, 6.334, 24.17], [9.621, 6.536, 22.092], [0.177, 4.582, 23.89], [5.436, 1.517, 20.553], [4.346, 9.674, 21.816], [1.652, 4.585, 25.276], [4.31, 9.835, 24.177], [5.75, 9.831, 25.705], [2.898, 1.092, 23.695], [1.884, 0.401, 18.284], [9.321, 3.538, 12.322], [5.176, 9.628, 18.308], [6.469, 10.107, 14.128], [4.027, 5.751, 17.397], [3.524, 0.776, 12.904], [4.272, 4.471, 10.704], [5.448, 6.97, 18.404], [9.584, 7.866, 13.782], [0.736, 2.126, 17.215], [7.053, 9.933, 21.805], [8.028, 6.475, 14.315], [4.642, 3.486, 15.84], [5.453, 1.229, 13.009], [2.067, 10.234, 14.078], [0.813, 3.676, 13.429], [5.986, 7.986, 20.391], [7.516, 5.98, 18.03], [7.124, 4.42, 13.058], [0.463, 3.516, 18.981], [2.377, 3.384, 15.358], [1.283, 8.149, 13.881], [3.916, 8.928, 14.95], [4.149, 2.902, 19.362], [3.422, 7.505, 19.358], [1.742, 6.791, 21.613], [5.756, 9.992, 16.064], [0.99, 0.877, 21.585], [8.871, 7.922, 19.998], [3.218, 6.454, 14.129], [2.396, 1.705, 20.005], [0.559, 5.799, 14.249], [2.432, 4.743, 19.508]]}, "run_times": ["melt and quench of 2 cells with the learned potential PET-MAD, 64 runs (177 atoms): 2,506 to 5,642 s each on 4 vCPUs (AMD EPYC, Intel Xeon).", "r²SCAN relaxation in VASP, 128 runs (177 atoms): 2,319 to 20,330 s each on 16 vCPUs (AMD EPYC, Intel Xeon).", "HSE06 single point in VASP, 4 runs (177 atoms): 1,984 to 5,320 s each on 16 vCPUs (AMD EPYC)."]}